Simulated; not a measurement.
{"property": "migration barrier of a dopant or an impurity", "host": "C", "host_structure": "diamond-cubic", "guest": "S", "defect": "interstitial S", "charge": 0, "unpaired_electrons": 0, "choice_of_charge": "A rough first look in r²SCAN tried the charges +2, 0 and −2. This one was taken as the lowest of those over part of the gap. It needn't be the stable one at a given Fermi level.", "definition": "The highest point of the lowest path that was found on which the guest can travel without end in at least one direction, counted from the defect's lowest form (a form is a relaxed local minimum), at a fixed charge and spin. As for diffusion in equilibrium, the path needn't pass through that form, though a guest that starts there has to get out of it first. The guest may take a host atom's site while that atom stays beside it (within 3.3 Å for the lowest form, unless the path has a lower one, and about 4.7 Å on the way, or 0.3 Å more in the larger cell). It leaves out the energy to form the defect, and any trapping at others.", "method": "Plane-wave PAW DFT in our DFT code, on the host's r²SCAN lattice, with the supercell fixed and all atoms free. Forms were relaxed from many starts and joined by climbing-image elastic bands, in r²SCAN at 420 eV, in 128 sites with one mean-value k-point. The search then went on from its low forms and hops in 432 sites with the Γ point. In all it took 184 relaxations and 191 bands in r²SCAN. r²SCAN's barrier is from single points on the deciding structures, at 520 eV with one mean-value k-point. HSE06's adds to each of those the change from r²SCAN to HSE06 in the 128-site cell, where both relaxed the forms and the bands. HSE06 had no search of its own. The barrier has no spin polarisation. Single points at 420 eV, with the searches' k-points, then tested the lowest form and the highest saddle against r²SCAN's triplet and, if that lay under 2.5 eV above, against a start with opposite spins. Warnings about magnetism can come from those. There is no zero-point, thermal, spin–orbit or added dispersion term.", "known_errors": "Against measured barriers of interstitials, r²SCAN missed 13 in covalent semiconductors, mostly silicon, by 0.11 eV on average (at worst 0.75 too low); 5 of H, Li and He in TiO₂, SnO₂ and In₂O₃ by 0.42 eV on average (at worst 1.15 too low); and 10 loosely measured ones, most in nitrides, by 0.43 eV on average (at worst 1.15 too low). HSE06 did about as well. None was of a halogen or in HfO₂, ZrO₂ or Al₂O₃, and a measured barrier can include trapping or be along a harder direction. The search can miss a lower form or path. A second one, with other random starts and twice the effort, moved 3 of 97 barriers by over 0.1 eV. VASP, on the same structures, came within 0.02 eV of 18 r²SCAN barriers of closed-shell defects in hosts with a gap, on average, and 0.11 at worst.", "migration_barrier_eV": {"r2SCAN": 3.99, "HSE06": 3.87}, "r2SCAN_barrier_is_for_travel": "in all three dimensions", "directions": {"about": "These are r²SCAN's as relaxed, and those by extent count from form A. Directions and planes are in the conventional cell, and stand for their equivalents, which together may span more dimensions than one path does. All but the lowest had a lighter search, and so are upper bounds.", "r2SCAN_barriers_by_extent_of_travel_eV": {"in all three dimensions": 3.98}, "if_it_never_rests_on_a_host_site": {"r2SCAN_barrier_eV": 3.65, "from_a_form_whose_r2SCAN_energy_is_eV": 0.33, "which_is": "S on a site of C, with a displaced C atom 1.5 Å from it. Nearest to the guest are 1 C at 1.49 Å and 4 C at 1.71 to 1.76 Å."}}, "path": {"about": "Structures and energies here are r²SCAN's as relaxed, before the final single points, and energies count from form A. A letter stands for all of a form's copies by symmetry, and a hop may be taken either way. Up to five of the lowest forms are listed, with those on the path. Other atoms than those named may lie well off their sites.", "forms": {"A": {"r2SCAN_energy_eV": 0.0, "is": "S 0.3 Å from a site of C, with a displaced C atom 1.9 Å from it. Nearest to the guest are 5 C at 1.72 to 1.91 Å."}, "B": {"r2SCAN_energy_eV": 0.31, "is": "S 0.4 Å from a site of C, with a displaced C atom 1.6 Å from it. Nearest to the guest are 5 C at 1.62 to 1.91 Å."}, "C": {"r2SCAN_energy_eV": 0.33, "is": "S on a site of C, with a displaced C atom 1.5 Å from it. Nearest to the guest are 1 C at 1.49 Å and 4 C at 1.71 to 1.76 Å."}, "D": {"r2SCAN_energy_eV": 1.43, "is": "S on a site of C, with a displaced C atom 1.7 Å from it. Nearest to the guest are 5 C at 1.63 to 1.78 Å."}, "E": {"r2SCAN_energy_eV": 2.57, "is": "S 0.3 Å from a site of C, with a displaced C atom 2.2 Å from it. Nearest to the guest are 4 C at 1.69 to 1.83 Å."}, "F": {"r2SCAN_energy_eV": 2.61, "is": "S 0.7 Å from a site of C, with a displaced C atom 1.4 Å from it. Nearest to the guest are 3 C at 1.45 to 1.63 Å."}}, "hops": [{"hop": 1, "between": ["F", "F"], "largest_moves": "S by 0.8 Å, C by 0.7 Å and C by 0.7 Å", "r2SCAN_energies_along_it_eV": [2.61, 3.42, 3.98, 3.47, 2.61], "is_the_highest": true}, {"hop": 2, "between": ["F", "F"], "largest_moves": "S by 0.7 Å", "r2SCAN_energies_along_it_eV": [2.61, 2.76, 2.92, 2.76, 2.61]}], "a_sequence_of_hops_that_repeats": [1, 2], "at_the_highest_saddle": "Nearest to the guest are 2 C at 1.53 Å and 2 C at 1.84 Å.", "r2SCAN_top_of_the_lowest_path_found_that_passes_through_A_as_relaxed_eV": 5.29}, "other_spins_with_energies_over_this_lowest_form": [{"unpaired_electrons": 2, "lowest_form_eV": {"r2SCAN_in_the_smaller_cell": 0.21}, "top_of_its_path_eV": {"r2SCAN_in_the_smaller_cell": 4.81}}], "r2SCAN_as_relaxed_by_sites_in_the_supercell_eV": {"128": 3.91, "432": 3.98, "128, for the larger cell's form and saddle": 3.91}, "structures": {"about": "The cells are the host's r²SCAN ones. The atoms are those within 4.5 Å of the guest, in Å from it, as r²SCAN relaxed them. The saddle needn't lie beside the lowest form.", "space_group": "Fd-3m (227)", "conventional_cell_ang": [[3.56, 0.0, 0.0], [0.0, 3.56, 0.0], [0.0, 0.0, 3.56]], "supercell_ang": [[0.0, 10.68, 10.68], [10.68, 0.0, 10.68], [10.68, 10.68, 0.0]], "lowest_form": ["S 0.00 0.00 0.00", "C -1.39 0.72 -0.72", "C 0.96 -1.22 -0.76", "C 0.96 0.76 1.22", "C -0.98 -1.14 1.14", "C 0.54 1.29 -1.29", "C -0.73 1.57 -1.57", "C 1.90 -0.33 -1.59", "C 1.90 1.59 0.33", "C -2.01 1.56 0.30", "C -2.01 -0.30 -1.56", "C -0.05 -2.04 -1.56", "C -0.05 1.56 2.04", "C 1.76 -2.04 0.24", "C 1.76 -0.24 2.04", "C 1.07 0.57 -2.44", "C 1.07 2.44 -0.57", "C -1.86 -2.03 0.23", "C -1.86 -0.23 2.03", "C -0.96 2.41 1.11", "C -0.96 -1.11 -2.41", "C -0.06 -2.01 2.01", "C 2.72 0.62 -0.62", "C 2.64 -1.13 1.13", "C -2.81 0.65 1.18", "C -2.81 -1.18 -0.65", "C -0.94 -2.91 -0.65", "C -0.94 0.65 2.91", "C 0.84 -2.91 1.13", "C 0.84 -1.13 2.91", "C -0.03 -0.21 -3.27", "C -0.03 3.27 0.21", "C 3.56 -0.26 0.26", "C -3.67 -0.25 0.25", "C -1.15 2.49 -2.49", "C -2.83 0.64 -2.47", "C -2.83 2.47 -0.64", "C -0.05 -3.80 0.24", "C -0.05 -0.24 3.80", "C 2.72 -1.19 -2.45", "C 2.72 2.45 1.19", "C 0.85 -2.93 -2.44", "C 0.85 2.44 2.93", "C 2.64 -2.93 -0.65", "C 2.64 0.65 2.93", "C 1.80 1.52 -3.33", "C 1.80 3.33 -1.52", "C -2.73 -2.92 1.13", "C -2.73 -1.13 2.92", "C 3.56 1.53 -1.53", "C -1.93 1.56 -3.38", "C -1.93 3.38 -1.56", "C -0.94 -2.91 2.91", "C 1.75 -2.04 -3.32", "C 1.75 3.32 2.04", "C -3.68 1.54 -1.55", "C -1.84 3.31 2.01", "C -1.84 -2.02 -3.31", "C -0.95 0.67 -4.18", "C -0.95 4.18 -0.67", "C 2.67 2.43 -2.43", "C 3.56 -2.06 -1.54", "C 3.56 1.54 2.06", "C 0.85 -1.13 -4.19", "C 0.85 4.19 1.13", "C 1.73 -3.81 -1.54", "C 1.73 1.54 3.81", "C -3.66 -2.05 -1.54", "C -3.66 1.54 2.05", "C -1.83 -3.80 -1.54", "C -1.83 1.54 3.80"], "highest_saddle": ["S 0.00 0.00 0.00", "C 0.21 -1.33 0.73", "C -1.33 0.21 -0.73", "C 1.03 -0.06 1.53", "C -0.06 1.03 -1.53", "C 1.85 0.89 0.48", "C 0.89 1.85 -0.48", "C 0.97 -1.97 -0.38", "C -1.97 0.97 0.38", "C 1.76 -0.91 -1.30", "C -0.91 1.76 1.30", "C 0.01 0.86 2.27", "C 0.86 0.01 -2.27", "C -0.89 -1.92 1.44", "C -1.92 -0.89 -1.44", "C 2.68 -0.02 -0.43", "C -0.02 2.68 0.43", "C -1.77 -0.91 2.22", "C -0.91 -1.77 -2.22", "C -0.01 -2.71 -1.31", "C -2.71 -0.01 1.31", "C 1.87 -0.95 2.33", "C -0.95 1.87 -2.33", "C -0.89 -0.02 3.13", "C -0.02 -0.89 -3.13", "C -1.79 -2.70 0.45", "C -2.70 -1.79 -0.45", "C 1.85 -2.79 0.47", "C -2.79 1.85 -0.47", "C 2.70 1.78 1.35", "C 1.78 2.70 -1.35", "C 2.71 -1.83 1.36", "C -1.83 2.71 -1.36", "C 0.00 -2.77 2.31", "C -2.77 0.00 -2.31", "C 3.56 -0.92 0.46", "C -0.92 3.56 -0.46", "C 0.89 1.77 3.14", "C 1.77 0.89 -3.14", "C -0.90 -3.59 -0.44", "C -3.59 -0.90 0.44", "C 0.90 -1.83 3.17", "C -1.83 0.90 -3.17", "C 3.55 0.88 -1.33", "C 0.88 3.55 1.33", "C 1.77 2.66 2.23", "C 2.66 1.77 -2.23", "C 2.66 -1.80 -2.22", "C -1.80 2.66 2.22", "C 0.90 -3.63 1.37", "C -3.63 0.90 -1.37", "C 0.00 -0.92 4.02", "C -0.92 0.00 -4.02", "C 2.71 -0.03 3.17", "C -0.03 2.71 -3.17", "C 0.88 -3.58 -2.22", "C -3.58 0.88 2.22", "C 3.57 0.87 2.24", "C 0.87 3.57 -2.24", "C 1.76 -2.68 -3.11", "C -2.68 1.76 3.11", "C -1.79 0.87 4.00", "C 0.87 -1.79 -4.00", "C 2.67 3.56 -0.45", "C 3.56 2.67 0.45", "C -2.68 -1.79 3.11", "C -1.79 -2.68 -3.11", "C 1.78 0.87 4.02", "C 0.87 1.78 -4.02"]}, "warnings_in_any_run_including_those_set_aside": {"cutoff_below_recommended": "The cutoff of 420 eV is below the recommended 500 eV.", "changed_spin": "The magnetic moment of an atom or the cell changed by 0.3 Bohr magnetons between two SCF runs.", "neb_end_point": "The last end point has a residual force of 0.354 eV/Å, so the barrier from this end point is underestimated.", "lost_moment": "An atom or the cell lost its initial magnetic moment.", "neb_electronic_states": "The barrier may be based on energies from two different electronic states.", "band_order_not_read": "Two electronic states cross at the path's highest point."}, "run_times": ["a first look at one charge, with several r²SCAN relaxations side by side, in our DFT code (129 atoms): 165 s on 16 vCPUs (AMD EPYC).", "a stretch of the search, which is many r²SCAN relaxations and elastic bands, in our DFT code, 6 runs (129 to 433 atoms): 2,314 to 6,983 s each on 16 vCPUs (AMD EPYC, Intel Xeon).", "r²SCAN single point, in our DFT code, 6 runs (129 atoms): 8 to 19 s each on 16 vCPUs (AMD EPYC, Intel Xeon).", "r²SCAN single point, at the higher cutoff and on the finer mesh, in our DFT code, 2 runs (433 atoms): 43 to 49 s each on 16 vCPUs (AMD EPYC).", "relaxations in r²SCAN and then in HSE06, in our DFT code (129 atoms): 56 s on 16 vCPUs (AMD EPYC).", "elastic bands in r²SCAN and then in HSE06, with their ends' relaxations, in our DFT code (129 atoms): 419 s on 16 vCPUs (AMD EPYC).", "HSE06 single point, in our DFT code (129 atoms): 30 s on 16 vCPUs (AMD EPYC).", "r²SCAN single points that test a closed shell against spin-polarised states, in our DFT code (433 atoms): 187 s on 16 vCPUs (AMD EPYC).", "r²SCAN and HSE06 single points that test a closed shell against spin-polarised states, in our DFT code, 2 runs (129 atoms): 133 to 200 s each on 16 vCPUs (AMD EPYC)."]}